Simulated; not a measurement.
{"formula": "AgSn(SO4)2", "space_group": "R-3", "property": "magnetic ground state among collinear orders", "method": {"name": "r²SCAN", "program": "dft", "known_error": "On insulators without a U in our tests, it told rightly whether a magnet has a net moment or is an antiferromagnet in 124 of 135, missed measured ordered moments by 0.4 μB on average, and gave an order to 9 of 22 that really have none. Its competing phases and elements may have used any of our builds. Put on one zero, their energies agreed within 0.13 meV per atom in nine of ten, but about one magnetic run in fifty ended in another state."}, "notes": ["The moments are spins alone, and a site's is that within a sphere whose radius is about 0.4 of its atom's shortest bond.", "A label such as O2 counts that element's sites, in the structure's order.", "The values with spin–orbit coupling rest on a further run, with no atom moved and the spins started along c. All the others leave it out."], "caution": "Some of these results are doubtful; see the notes after them.", "values": {"magnetic_order": "antiferromagnetic", "kind_of_order_is_decided_in_this_method": true, "net_moment_μB_per_formula_unit": 0.0, "site_moments_μB": {"Sn": [0.22, -0.22], "O2": [0.06, -0.06]}, "with_spin_orbit": {"sizes_of_spin_moments_μB": {"Sn": 0.22}}, "without_it_on_the_same_k_points": {"sizes_of_spin_moments_μB": {"Sn": 0.22}}, "list_of_orders": [{"order": "the ground state's order (spins opposed in none of the Sn–Sn pairs at 4.92 Å and all at 7.76 Å)", "energy_meV_per_magnetic_atom": -2.0}, {"order": "spins opposed in 2/3 of the Sn–Sn pairs at 4.92 Å and 2/3 at 7.76 Å", "energy_meV_per_magnetic_atom": -1.2}, {"order": "spins opposed in 2/3 of the Sn–Sn pairs at 4.92 Å and 1/3 at 7.76 Å", "energy_meV_per_magnetic_atom": -0.7}, {"order": "parallel spins", "energy_meV_per_magnetic_atom": 0}]}, "structure": {"cell": {"a": 4.923, "c": 21.672}, "sites": [["Ag", "3a", 0, 0, 0], ["Sn", "3b", 0, 0, 0.5], ["S", "6c", 0, 0, 0.2529], ["O", "6c", 0, 0, 0.3197], ["O", "18f", 0.0093, 0.2897, 0.7714]], "relaxed_in": "r²SCAN", "starting_structure": "a calculated one from the Alexandria database"}, "ground_state": {"method": "r²SCAN", "program": "dft", "energy_above_hull_meV_per_atom": 108}, "notes_on_the_results": {"notes": ["By their coarse meshes of k-points, the list's energies can be several meV off.", "Spins are parallel out to 4.92 Å, and opposed in all of the Sn–Sn pairs at 7.76 Å and in none at 8.53 Å. The spins form alternating (001) layers, 7.2 Å apart.", "This is the lowest state found from five collinear starts. The list's distances and energies, per Sn, are from rougher runs with fewer k-points, on the structure relaxed from parallel spins. With the full k-points, and relaxed only where that promised a gain, this state lies 1.9 meV per Sn below parallel spins. Relaxing this order promised next to no gain, so its structure is the one to which the parallel start relaxed. The list leaves out the state without moments, which lies at +131.", "In r²SCAN, a gap as narrow as this crystal's is often half the real one, or less."]}}